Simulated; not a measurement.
{"formula": "GdAlO3", "space_group": "Pnma", "property": "the electronic and static permittivities, Born charges and optical vibrations at Γ", "method": {"name": "the dielectric response, starting from the crystal as relaxed in B3LYP", "program": "our DFT code", "run_in": "B3LYP", "as_run": ["Our DFT code calculated the response to a field and the vibrations at Γ by perturbation theory in B3LYP, for the relaxed crystal, in its magnetic order. The force constants come from a coarser k-mesh than usual, on which soft polar vibrations come out too soft."], "by_quantity": ["birefringence: B3LYP, of the electrons alone, at long wavelengths; in size", "refractive index: B3LYP, of the electrons alone, at long wavelengths"], "in_general": "Perturbation theory gives the electronic permittivity and, except in most magnets, the Born charges. Where it can't take the ground state's functional, another stands in. Harmonic vibrations give the ions' part. Against measurements, r²SCAN's electronic permittivity was typically 5% off (HSE06's 2%), at worst 31% high or 66% low, and the top frequency 3%. Across 120 crystals, r²SCAN's static permittivity was typically 4% off below 20, and 21% above. Our DFT code gives the electrons' response and force constants. A repeat uses VASP. Our own scripts take slopes where runs give only forces or Berry phases, impose symmetry and sum rules, find the modes, and apply Gonze and Lee's formulas."}, "notes": ["Our DFT code calculated the response to a field and the vibrations at Γ by perturbation theory in B3LYP, for the relaxed crystal, in its magnetic order. The force constants come from a coarser k-mesh than usual, on which soft polar vibrations come out too soft."], "structure": {"cell": {"a": 5.37, "b": 7.498, "c": 5.276}, "sites": [["Gd", "4c", 0.0445, 0.25, 0.4902], ["Al", "4a", 0, 0, 0], ["O", "4c", 0.4822, 0.25, 0.5762], ["O", "8d", 0.2118, 0.5404, 0.7124]], "relaxed_in": "B3LYP", "starting_structure": "a measured one from the Crystallography Open Database"}, "values": {"electronic_permittivity": 3.88, "static_permittivity": 19.8, "refractive_index": 1.97, "birefringence": 0.026, "lowest_optical_vibration_at_Γ_in_cm⁻¹": 94, "highest_vibration_at_Γ_without_the_longitudinal_shift_in_cm⁻¹": 723, "highest_vibration_at_Γ_with_the_longitudinal_shift_in_cm⁻¹": 723}, "notes_on_the_results": {"notes": ["Electronic permittivity ε∞, with the ions held: 3.88 along a, 3.83 along b and 3.93 along c, with a mean of 3.88. Well below the gap and above the vibrations, the mean gives a refractive index of 1.970, and the birefringence is 0.026.", "Born charges in e, as means over directions: Gd +4.01, Al +3.03, O1 −2.35 (principal values −2.59, −2.37 and −2.08), O2 −2.34.", "Static permittivity, with the ions free and the cell held: 19.7 along a, 19.3 along b and 20.3 along c, with a mean of 19.8. Of the 15.9 that the ions add to the mean, 3.48 comes from the vibration at 200 cm⁻¹ (kinetic energy 53% O, 31% Gd and 16% Al), 3.45 from that at 194 cm⁻¹ (55% O, 30% Gd and 15% Al) and 3.17 from that at 204 cm⁻¹ (50% O, 33% Gd and 17% Al). The lowest vibration that adds 0.1 or more is at 124 cm⁻¹ (90% Gd), and adds 0.21. The polar vibrations' mean frequency, weighted by what each adds and taken over inverse squares, is 227 cm⁻¹.", "Optical vibrations at Γ, without the longitudinal shift, run from 94 to 723 cm⁻¹, and number 57. The lowest one's kinetic energy is 96% Gd, and the highest one's 100% O. With the field that a long polar wave brings, the polar vibrations reach 721 cm⁻¹ at most, so the highest frequency is still the 723 of one that isn't polar."]}, "run_times": {"this_calculation": ["Our DFT code, B3LYP DFPT Γ-point phonons with their ground state (20 atoms, 24 k-points, spin-polarised): 25 min on 32 vCPUs (AMD EPYC).", "Our DFT code, B3LYP single point (20 atoms, 18 k-points, spin-polarised): 77 s on 16 vCPUs (Intel Xeon).", "Our DFT code, B3LYP DFPT permittivity and Born charges with their ground state (20 atoms, 18 k-points, spin-polarised): 7.1 min on 16 vCPUs (AMD EPYC).", "Together these used 16 vCPU-hours."]}}